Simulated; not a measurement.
{"formula": "Mg3In3Sn2", "space_group": "Pmmm", "property": "plasma frequency and Fermi velocity", "method": {"name": "r²SCAN", "program": "The DFT code and BoltzTraP2 26.3.1", "known_error": "In our tests on 28 metals, its plasma frequencies missed the measured ones by 13% in the median and were mostly too high, most of all in the magnets Fe and FeSn, at 1.7 and 2.6 times the measured."}, "notes": ["BoltzTraP2 interpolated the bands from 3360 irreducible k-points. The sums over the Fermi surface are at 300 K, without spin–orbit coupling. The plasma frequency is Drude's, unscreened. All electrons are taken to have one mean free path λ, which isn't calculated. Correlations that make electrons heavier are left out.", "The remaining notes are on the crystal's structure and ground state.", "r²SCAN puts grey tin, the reference for Sn, about 0.1 eV per atom too far below white tin, the metal (against the real difference in Mehl et al., arXiv:2010.07168). So a metal's formation energy can be about 0.1 eV too high for each Sn atom, as our fit to measured intermetallics also finds, with a wide scatter. That changes its energy above the hull only where elemental Sn is a competing phase."], "structure": {"cell": {"a": 4.632, "b": 4.639, "c": 8.921}, "sites": [["Mg", "1a", 0, 0, 0], ["Mg", "1c", 0, 0, 0.5], ["Mg", "1f", 0.5, 0.5, 0], ["In", "1h", 0.5, 0.5, 0.5], ["In", "2r", 0, 0.5, 0.2413], ["Sn", "2s", 0.5, 0, 0.2389]], "relaxed_in": "r²SCAN", "starting_structure": "a calculated one from the Alexandria database"}, "values": {"plasma_frequency_eV": 7.81, "rms_fermi_velocity_1e5_m_per_s": 11.9, "resistivity_times_mean_free_path_1e-16_ohm_m2": 10.2, "lowest_plasma_frequency_eV": 6.85, "highest_plasma_frequency_eV": 8.25, "resistivity_times_mean_free_path_along_best_axis_1e-16_ohm_m2": 9.39, "resistivity_times_mean_free_path_along_worst_axis_1e-16_ohm_m2": 12.2}, "ground_state": {"method": "r²SCAN", "program": "dft", "energy_above_hull_meV_per_atom": 83, "magnetic_order": "none"}, "notes_on_the_results": {"notes": ["The plasma frequency is 8.25 eV along a, 8.24 along b and 6.85 along c, with a root mean square of 7.81. On their own k-mesh, these sums have 0.40 states per eV and atom at the Fermi level.", "The resistivity times λ is 9.39 × 10⁻¹⁶ Ω m² along a, 9.40 along b and 12.2 along c, with a harmonic mean of 10.2."]}, "run_times": {"this_property": ["r²SCAN single point with band energies (8 atoms, 216 k-points, bands at 80 k-points): 23 s on 4 vCPUs (Intel Xeon).", "r²SCAN single point with band energies, 9 runs (8 atoms, 216 k-points): from 7 s (bands at 183 k-points) to 33 s (bands at 1,680 k-points) on 16 vCPUs, summing to 2.3 min.", "BoltzTraP2, band interpolation and Boltzmann transport, 4 runs (8 atoms): from 10 s (7 bands, 80 irreducible k-points) to 25 s (9 bands, 1,226 irreducible k-points) on 4 vCPUs (AMD EPYC), summing to 71 s.", "BoltzTraP2, band interpolation and Boltzmann transport (8 atoms, 9 bands, 3,360 irreducible k-points): 61 s on 32 vCPUs (AMD EPYC).", "Together these used 76 vCPU-minutes."]}}